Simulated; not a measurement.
{"formula": "Sc2ZrPt9", "space_group": "P4/mmm", "property": "electric field gradients and quadrupole couplings", "method": {"name": "r²SCAN", "program": "dft", "known_error": "These runs use's own PAW data, which differ from the ground state's."}, "notes": ["The gradients are for atoms at rest. Vzz is the tensor's principal value of largest size. A coupling is the size of eQVzz/h, for the isotope's tabulated quadrupole moment Q (Stone, IAEA, INDC(NDS)-0833, 2021). A site's number counts its element's sites in the structure's order.", "Spin–orbit coupling is left out, which can move the gradients at and beside Pt. In our tests it moved some heavy elements' by next to nothing, and Bi's in Bi₂Se₃ by over half."], "caution": "Some of these results are doubtful; see the notes after them.", "values": {"sites": {"Sc": {"Vzz_1e21_V_per_m2": 0.1, "asymmetry": 0.0, "isotope": "45Sc", "quadrupole_coupling_size_MHz": 0.514, "highest_NQR_line_MHz": 0.11}, "Zr": {"Vzz_1e21_V_per_m2": -0.35, "asymmetry": 0.0, "isotope": "91Zr", "quadrupole_coupling_size_MHz": 1.49, "highest_NQR_line_MHz": 0.447}, "Pt1": {"Vzz_1e21_V_per_m2": -8.46, "asymmetry": 0.0, "Vzz_axis": "along c"}, "Pt2": {"Vzz_1e21_V_per_m2": -7.81, "asymmetry": 0.03, "Vzz_axis": "at right angles to c"}, "Pt3": {"Vzz_1e21_V_per_m2": -6.41, "asymmetry": 0.0, "Vzz_axis": "along c"}, "Pt4": {"Vzz_1e21_V_per_m2": -7.03, "asymmetry": 0.02, "Vzz_axis": "at right angles to c"}}}, "structure": {"cell": {"a": 3.994, "c": 11.97}, "sites": [["Sc", "2g", 0, 0, 0.3363], ["Zr", "1a", 0, 0, 0], ["Pt", "1c", 0.5, 0.5, 0], ["Pt", "2e", 0, 0.5, 0.5], ["Pt", "2h", 0.5, 0.5, 0.3338], ["Pt", "4i", 0, 0.5, 0.1674]], "relaxed_in": "r²SCAN", "starting_structure": "a calculated one from the Alexandria database"}, "ground_state": {"method": "r²SCAN", "program": "dft", "energy_above_hull_meV_per_atom": 0, "magnetic_order": "none"}, "notes_on_the_results": {"notes": ["By Löwdin's projections in the DFT code, Pt1's d orbitals hold 8.96 electrons, and dxy + dx²−y² − (dxz + dyz)/2 − dz² is +0.01, with z along the axis of Vzz; Pt2's d orbitals hold 8.99 electrons, and dxy + dx²−y² − (dxz + dyz)/2 − dz² is +0.07, with z along the axis of Vzz; Pt4's d orbitals hold 8.98 electrons, and dxy + dx²−y² − (dxz + dyz)/2 − dz² is +0.04, with z along the axis of Vzz. These counts move charge from anions to cations, so they compare only between sites with like neighbours, and to about 0.03 electron. A positive imbalance makes Vzz more positive, but uneven p orbitals, which aren't counted, often outweigh it.", "The gradient at Pt1, Pt2, Pt3 and Pt4 is what is left of large parts that cancel.", "At Sc and Zr, a coarser mesh of k-points may change the gradient by up to a quarter, or by 0.04 × 10²¹ V/m² where it is small.", "We haven't compared a gradient at Pt1, Pt2, Pt3 and Pt4 with measurement, so the known error doesn't cover it."]}, "run_times": {"this_property": ["r²SCAN single point with electric field gradients (12 atoms, 968 k-points): 1.7 min on 4 vCPUs (Intel Xeon).", "r²SCAN single point with electric field gradients on a coarser k-mesh as a check (12 atoms, 486 k-points): 56 s on 4 vCPUs (Intel Xeon).", "r²SCAN single point (12 atoms, 486 k-points): 32 s on 4 vCPUs (AMD EPYC).", "Together these used 13 vCPU-minutes."]}}